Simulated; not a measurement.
{"formula": "BaAs3", "space_group": "C2/m", "property": "surface energy and work function", "of": {"face": "(0 0 1)", "termination": "Ba, with As at 0.75 Å beneath it as cut"}, "method": {"name": "r²SCAN+rVV10 on a slab", "program": "dft", "known_error": "In our r²SCAN tests, work functions were 0.2 eV too low on average and up to 0.7 (37 faces of 16 crystals), and five elements' mean surface energies within 21% of measurement; compounds' are untested."}, "notes": ["The surface stress is rough: in our test on one face of a metal, it went from 0.8 to 1.9 N/m with the mesh and the thickness.", "The cut breaks 15.2 Ba–As (3.48 to 3.52 Å) bonds per nm², for the two new faces together.", "The slab is bare and stoichiometric. A learned potential (PET-OMat) chose its cut and starting positions, from which r²SCAN+rVV10 relaxed it. A reconstruction may have been missed, and no other thickness was tried."], "caution": "The crystal's structure or ground state is in some doubt; see the notes after the results.", "values": {"surface_energy_J_per_m2": 0.5, "work_function_eV": 2.2, "tensile_surface_stress_averaged_over_directions_N_per_m": 0.0, "outer_atoms_move_out_from_slab_middle_A": {"Ba": -0.19}}, "structure": {"cell": {"a": 10.164, "b": 7.783, "c": 6.046, "beta": 113.39}, "sites": [["Ba", "4i", 0.1634, 0, 0.3371], ["As", "4i", 0.4953, 0, 0.2027], ["As", "8j", 0.1391, 0.2348, 0.8173]], "relaxed_in": "r²SCAN+rVV10", "starting_structure": "a calculated one from the Materials Project", "slab": {"atoms": 24, "thickness_A": 16.6, "surface_cell": {"a": 6.4, "b": 6.4, "gamma": 105.1}}}, "ground_state": {"method": "r²SCAN+rVV10", "program": "dft", "energy_above_hull_meV_per_atom": 0, "magnetic_order": "none"}, "notes_on_the_results": {"notes": ["The remaining notes are on the crystal's structure and ground state.", "Learned potentials relaxed some other structures of this formula and put them higher, and DFT didn't calculate them, so one may still be lower."]}, "run_times": {"this_property": ["The learned potential PET-OMat, first guess at the structure, which DFT may not use (8 atoms): 11 s on 4 vCPUs (AMD EPYC).", "The learned potential PET-OMat, screening and relaxations of candidate slabs, 3 runs (at most 112 atoms): from 57 s (1 face) to 2.6 min (12 faces) on 16 vCPUs (AMD EPYC), summing to 4.6 min.", "r²SCAN+rVV10 relaxation in a fixed cell, 5 runs (cell with vacuum): from 40 s (24 atoms, 36 k-points, 5 steps) to 7.7 min (48 atoms, 20 k-points, 10 steps) on 16 vCPUs, summing to 12 min.", "r²SCAN+rVV10 single point, 9 runs: from 16 s (8 atoms, 972 k-points) to 11 min (48 atoms, 48 k-points, cell with vacuum) on 16 vCPUs, summing to 19 min.", "r²SCAN+rVV10 single point with band energies (24 atoms, 81 k-points, bands at 20 k-points, cell with vacuum): 2.0 min on 16 vCPUs (Intel Xeon).", "Together these used 10 vCPU-hours.", "These runs were for 5 cuts of its faces together."]}}